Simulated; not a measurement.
{"formula": "Sc2NiPdGa4", "space_group": "Amm2", "property": "electric field gradients and quadrupole couplings", "method": {"name": "r²SCAN", "program": "our DFT code", "known_error": "In our tests on 74 crystals, 83 quadrupole couplings of various elements lay typically 10% from the measured ones, and within 25% four times in five, though small ones can be far off."}, "notes": ["The gradients are for atoms at rest. Vzz is the tensor's principal value of largest size. A coupling is the size of eQVzz/h, for the isotope's tabulated quadrupole moment Q (Stone, IAEA, INDC(NDS)-0833, 2021). A site's number counts its element's sites in the structure's order.", "The gradient at Pd is what is left of large parts that cancel. In our repeats of gradients over 0.3 × 10²¹ V/m² that passed our other checks, our DFT code's and VASP's sizes differed by over a quarter at 3 of 36 sites of Pd and 12 of 55 of Pt.", "The gradient at Ni is less sure than the known error says. In our repeats of gradients over 0.3 × 10²¹ V/m² that passed our other checks, our DFT code's and VASP's sizes differed by over a quarter at 17 of 48 sites of Ni and 12 of 44 of Ir, against 4% of all others."], "caution": "Some of these results are doubtful; see the notes after them.", "values": {"sites": {"Sc1": {"Vzz_1e21_V_per_m2": -1.63, "asymmetry": 0.99, "isotope": "45Sc", "quadrupole_coupling_size_MHz": 8.65, "highest_NQR_line_MHz": 1.66}, "Sc2": {"Vzz_1e21_V_per_m2": -2.01, "asymmetry": 0.86, "isotope": "45Sc", "quadrupole_coupling_size_MHz": 10.7, "highest_NQR_line_MHz": 2.11}, "Ni": {"Vzz_1e21_V_per_m2": 2.57, "asymmetry": 0.58, "isotope": "61Ni", "quadrupole_coupling_size_MHz": 10.1, "highest_NQR_line_MHz": 5.3}, "Pd": {"Vzz_1e21_V_per_m2": 4.13, "asymmetry": 0.25, "isotope": "105Pd", "quadrupole_coupling_size_MHz": 66.0, "highest_NQR_line_MHz": 19.5}, "Ga1": {"Vzz_1e21_V_per_m2": 4.76, "asymmetry": 0.08, "Vzz_axis": "at 85° to its shortest bond (to Ga)", "isotope": "69Ga", "quadrupole_coupling_size_MHz": 19.7, "highest_NQR_line_MHz": 9.85}, "Ga2": {"Vzz_1e21_V_per_m2": 3.92, "asymmetry": 0.04, "Vzz_axis": "along c", "isotope": "69Ga", "quadrupole_coupling_size_MHz": 16.2, "highest_NQR_line_MHz": 8.12}}}, "structure": {"cell": {"a": 6.448, "b": 4.134, "c": 9.65}, "sites": [["Sc", "2a", 0, 0, 0], ["Sc", "2b", 0.5, 0, 0.1591], ["Ni", "2a", 0, 0, 0.282], ["Pd", "2b", 0.5, 0, 0.8739], ["Ga", "4c", 0.193, 0, 0.71], ["Ga", "4c", 0.291, 0, 0.4446]], "relaxed_in": "r²SCAN", "starting_structure": "a calculated one from the Open Quantum Materials Database"}, "ground_state": {"method": "r²SCAN", "program": "our DFT code", "energy_above_hull_meV_per_atom": 11, "magnetic_order": "none"}, "notes_on_the_results": {"notes": ["By Löwdin's projections, Ga1's p orbital along the axis of Vzz holds 0.76 electrons, and the two across it 0.88 each on average; Ga2's p orbital along the axis of Vzz holds 0.76 electrons, and the two across it 0.85 each on average. These counts move charge from anions to cations, so they compare only between sites with like neighbours, and to about 0.03 electron. In our tests an imbalance of under 0.2 electron followed the gradient poorly.", "At Sc1, Sc2, Ni and Pd, a coarser mesh of k-points may change the gradient by up to a quarter, or by 0.04 × 10²¹ V/m² where it is small.", "Where the asymmetry is near 1, Vzz's sign and axis say little."]}, "run_times": {"this_property": ["Our DFT code, r²SCAN single point with electric field gradients, 2 runs (8 atoms): 30 s (1,350 k-points) and 40 s (3,240 k-points) on 16 vCPUs (AMD EPYC).", "Our DFT code, r²SCAN single point (8 atoms, 750 k-points): 84 s on 4 vCPUs (AMD EPYC).", "Together these used 24 vCPU-minutes."]}}